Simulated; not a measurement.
{"formula": "Sn2P2S6", "space_group": "Pc", "property": "relaxed structure and formation energy", "method": {"name": "r²SCAN+rVV10", "program": "dft", "known_error": "On compounds with a large volume per atom in our tests, it missed measured formation enthalpies by 0.06 eV per atom and volumes by 1.7% on average. Its competing phases and elements may have used one too. Put on one zero, their energies agreed within 0.13 meV per atom in nine of ten, but about one magnetic run in fifty ended in another state."}, "notes": ["The values with spin–orbit coupling rest on a further run, with no atom moved. All the others leave it out.", "The hull is built from a list of measured and predicted phases of these elements, in the same method. Most of those were relaxed by a learned potential and then loosely by DFT, which in a few left the potential's cell as it was.", "A label such as Sn1 counts that element's sites, in the structure's order.", "The gap in r²SCAN+rVV10 is typically 20 to 30% too narrow, by our tests."], "values": {"formation_energy_eV_per_atom": -0.429, "energy_above_hull_meV_per_atom": 0, "cohesive_energy_eV_per_atom": 3.68, "band_gap_eV": 2.13, "gap_is_direct": false, "least_direct_gap_eV": 2.27, "density_g_per_cm3": 3.5, "volume_Å3_per_atom": 23.35, "magnetic_order": "none", "formation_energy_with_spin_orbit_eV_per_atom": -0.423, "band_gap_with_spin_orbit_eV": 2.1, "least_direct_gap_with_spin_orbit_eV": 2.24, "dimensions_of_bonding": 3, "is_polar": true, "nearest_neighbours_Å": {"P–S": 2.01, "Sn–S": 2.7}, "neighbours": {"Sn1 and Sn2": "5 S at 2.70 to 3.09 Å [2 more S at 3.40 to 3.47 Å]", "P1 and P2": "3 S at 2.01 to 2.04 Å and 1 P at 2.23 Å", "S1 and S6": "1 P at 2.03 Å and 1 Sn at 2.70 to 2.72 Å (P–S–Sn 86 to 92°)", "S2, S3, S4 and S5": "1 P at 2.01 to 2.04 Å and 2 Sn at 2.74 to 3.09 Å"}, "shortest_distances_of_other_pairs_Å": {"Sn–P": 3.28}, "lowest_mixture_of_other_formulas": [{"formula": "SnS2", "space_group": "P-3m1", "share_of_atoms": 0.45, "formation_energy_eV_per_atom": -0.521, "structure_is_from": "the Materials Project"}, {"formula": "SnP2S6", "space_group": "R3", "share_of_atoms": 0.45, "formation_energy_eV_per_atom": -0.373, "structure_is_from": "the Materials Project"}, {"formula": "P", "share_of_atoms": 0.1}], "energy_above_that_mixture_meV_per_atom": -26}, "measured": ["Measured at an unlisted temperature: a = 6.513 Å, b = 7.488 Å, c = 11.310 Å and β = 124.00° (Zeitschrift für Naturforschung B 29, 312, 1974; COD 7222638). The relaxed volume is 2.1% larger. In the measured cell, the relaxed fractional coordinates put every atom within 0.18 Å of its measured place.", "The measured thermal conductivity of the lattice is 0.58 W/(m K), along a, at 300 K, from the thermal diffusivity, on a single crystal (Oleaga et al., Thermochimica Acta, 2007). In this crystal's measurements, a, b and c should be those of about 6.51, 7.49 and 11.31 Å. They haven't been renamed to suit the calculated cell, which may name its axes otherwise, as may the papers.", "The measured thermal conductivity of the lattice is 0.44 W/(m K), along b, at 300 K, from the thermal diffusivity, on a single crystal (Oleaga et al., Thermochimica Acta, 2007). In this crystal's measurements, a, b and c should be those of about 6.51, 7.49 and 11.31 Å. They haven't been renamed to suit the calculated cell, which may name its axes otherwise, as may the papers.", "A measured gap includes the effects of vibrations and of spin–orbit coupling, which usually narrow it, and an optical one is lower again by the exciton's binding. Where the gap is indirect, a value that isn't said to be direct or indirect may be the lowest direct gap.", "Measured: density 3.56 g/cm³.", "Measured: density 3.54 g/cm³ (298 K).", "Measured: volume 22.86 Å³/atom (diffraction)."], "structure": {"cell": {"a": 6.541, "b": 7.46, "c": 11.526, "beta": 123.87}, "sites": [["Sn", "2a", 0, 0.1128, 0], ["Sn", "2a", 0.4479, 0.3689, 0.5081], ["P", "2a", 0.0687, 0.3649, 0.6446], ["P", "2a", 0.3227, 0.1444, 0.7764], ["S", "2a", 0.0957, 0.0539, 0.259], ["S", "2a", 0.3021, 0.4452, 0.1553], ["S", "2a", 0.4797, 0.0648, 0.6733], ["S", "2a", 0.5567, 0.2394, 0.971], ["S", "2a", 0.8394, 0.2515, 0.4547], ["S", "2a", 0.8964, 0.4525, 0.7353]], "relaxed_in": "r²SCAN+rVV10", "before_relaxation": {"source": "a measured one from the Crystallography Open Database", "space_group": "Pc", "cell": {"a": 6.513, "b": 7.488, "c": 11.31, "beta": 124}, "sites": [["Sn", "2a", 0, 0.1144, 0], ["Sn", "2a", 0.4363, 0.3755, 0.5009], ["P", "2a", 0.0682, 0.3608, 0.6566], ["P", "2a", 0.322, 0.1447, 0.7904], ["S", "2a", 0.0979, 0.052, 0.278], ["S", "2a", 0.2975, 0.4483, 0.1672], ["S", "2a", 0.4813, 0.0633, 0.6877], ["S", "2a", 0.5606, 0.2437, 0.9879], ["S", "2a", 0.8361, 0.2511, 0.4628], ["S", "2a", 0.8992, 0.4462, 0.7518]]}}, "notes_on_the_results": {"notes": ["DFT reaches this structure both by itself and after a learned potential has taken the relaxation's first steps. No distortion of lower symmetry was looked for, except any that an order of spins or orbitals brings, so the crystal may be unstable against one.", "Through its 5 S, each Sn shares an edge with 1 P, and corners with 4 Sn (Sn–S–Sn 104 to 126°) and 3 P. Through its 3 S, each P shares an edge with 1 Sn, and corners with 3 Sn.", "The formation energy is relative to grey Sn, black P (measured enthalpies usually start from red P or else from white P, which lies higher) and orthorhombic S₈.", "Another structure of this formula, one from the Materials Project in space group P2_1/c, lies 4 meV per atom above the crystal, which counts as a tie, and its volume is about 2% smaller.", "No moments survive from a start with parallel spins.", "The band gap is indirect, from a point near k = (0, 0.31, 0) to a point near k = (0.5, 0.21, 0). The least direct gap lies at a point near k = (0.44, 0, −0.74). Here k is in the reciprocal axes of the conventional cell."]}, "run_times": {"relaxation_and_ground_state": ["r²SCAN+rVV10 single point, 2 runs (20 atoms, 24 k-points, spin-polarised): 14 to 15 s each on 16 vCPUs (AMD EPYC).", "r²SCAN+rVV10 single point (20 atoms, 18 k-points): 14 s on 4 vCPUs (AMD EPYC).", "r²SCAN+rVV10 relaxation, 4 runs (20 atoms): from 13 s (18 k-points, 6 steps) to 21 s (24 k-points, 10 steps) on 16 vCPUs (AMD EPYC), summing to 65 s.", "r²SCAN+rVV10 single point with band energies, 4 runs (20 atoms, 24 k-points): from 11 s (bands at 10 k-points) to 24 s (bands at 75 k-points) on 16 vCPUs (AMD EPYC), summing to 65 s.", "r²SCAN+rVV10+SOC single point with band energies (20 atoms, 18 k-points, bands at 14 k-points): 29 s on 16 vCPUs (AMD EPYC).", "Together these used 51 vCPU-minutes."]}}